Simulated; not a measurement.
{"series": "On β-ZrF₄(100), one Zr atom takes one C₂H₅ after another", "what_changes": "their number", "about": "These values are gathered from the members' own records, and the series may have further members that aren't given here. A pair of members is compared in the methods that have both. The methods disagree on it if two put it in opposite orders, each by more than any stated margin, and it's otherwise too close to tell if one is within that margin. Signs are counted likewise. A percentage is null where the mean size is within the margin. Agreement between methods doesn't show that they're right.", "quantities": [{"quantity": "the energy to take up the last ligand from its acid, in eV", "methods_and_checks": ["A model of a step in thermal atomic layer etching. Materials and reagents are varied systematically, so this pair needn't be a known or workable etch. Each value is the energy of its equation's right side less the left, so a large positive one is a very unfavourable step. What isn't in square brackets is a gas. Each gas is the one written molecule, though some would condense or form dimers, as those of Al and Ga do strongly. Plane-wave PAW DFT, with no zero-point terms. Learned potentials proposed the structures, r²SCAN+rVV10 converged them, and any other method is a single point on those. RPBE has no dispersion term, so can put a state that dispersion binds, as it does a large adsorbed molecule, far too high. This sort missed our check against the temperatures at which chlorosilanes and TiCl₄ begin to etch fluoride powders, which tests only an order. Over 17 cases, the energy of an atom's whole removal from one flat face in r²SCAN+rVV10 put 28 of 38 like pairs (74%) in the measured order, where the mark was 75% and chance gives 50%. Those cases rest on seven slabs, and no other ligand or sort of surface was tested. With two or more ligands on the atom, one search alone can miss a far lower form. "], "members": [{"member": "1", "note": "[surface] + C₂H₆ → [Zr with 1 C₂H₅] + HF.", "HSE06-D3(BJ)": 2.01, "rev-vdW-DF2": 2.15, "RPBE": 2.57, "ωB97M-V": 2.1}, {"member": "2", "note": "[Zr with 1 C₂H₅] + C₂H₆ → [Zr with 2 C₂H₅] + HF. With 2 C₂H₅, a form with a ligand on a neighbouring atom may lie lower.", "r²SCAN+rVV10": 2.77, "HSE06-D3(BJ)": 2.68, "rev-vdW-DF2": 2.76, "RPBE": 3.33, "ωB97M-V": 2.71}, {"member": "3", "note": "[Zr with 2 C₂H₅] + C₂H₆ → [Zr with 3 C₂H₅] + HF. With 2 C₂H₅, a form with a ligand on a neighbouring atom may lie lower. With 3 C₂H₅, a form with a ligand on a neighbouring atom may lie lower.", "r²SCAN+rVV10": 3.25, "HSE06-D3(BJ)": 3.07, "rev-vdW-DF2": 3.12, "ωB97M-V": 3.2}, {"member": "4", "note": "[Zr with 3 C₂H₅] + C₂H₆ → [Zr with 4 C₂H₅] + HF. With 3 C₂H₅, a form with a ligand on a neighbouring atom may lie lower. With 4 C₂H₅, a form with a ligand on a neighbouring atom may lie lower. With 4 C₂H₅, a ligand is mainly bonded to a neighbouring Zr atom. With 4 C₂H₅, the bonding C of one lies under the surface, and no way there was calculated. So that state's energy isn't that of binding on top.", "r²SCAN+rVV10": 3.12, "HSE06-D3(BJ)": 3.1, "rev-vdW-DF2": 3.08, "RPBE": 3.85, "ωB97M-V": 3.17}]}, {"quantity": "the energy for the atom to leave with its ligands, in eV", "methods_and_checks": ["A model of a step in thermal atomic layer etching. Materials and reagents are varied systematically, so this pair needn't be a known or workable etch. Each value is the energy of its equation's right side less the left, so a large positive one is a very unfavourable step. What isn't in square brackets is a gas. Each gas is the one written molecule, though some would condense or form dimers, as those of Al and Ga do strongly. Plane-wave PAW DFT, with no zero-point terms. Learned potentials proposed the structures, r²SCAN+rVV10 converged them, and any other method is a single point on those. RPBE has no dispersion term, so can put a state that dispersion binds, as it does a large adsorbed molecule, far too high. This sort missed our check against the temperatures at which chlorosilanes and TiCl₄ begin to etch fluoride powders, which tests only an order. Over 17 cases, the energy of an atom's whole removal from one flat face in r²SCAN+rVV10 put 28 of 38 like pairs (74%) in the measured order, where the mark was 75% and chance gives 50%. Those cases rest on seven slabs, and no other ligand or sort of surface was tested. With two or more ligands on the atom, one search alone can miss a far lower form. "], "members": [{"member": "1", "note": "[Zr with 1 C₂H₅] → [vacancy] + ZrF₃(C₂H₅).", "r²SCAN+rVV10": 3.77, "HSE06-D3(BJ)": 3.42, "rev-vdW-DF2": 2.8, "RPBE": 0.5, "ωB97M-V": 3.8}, {"member": "2", "note": "[Zr with 2 C₂H₅] → [vacancy] + ZrF₂(C₂H₅)₂. With 2 C₂H₅, a form with a ligand on a neighbouring atom may lie lower.", "r²SCAN+rVV10": 3.53, "HSE06-D3(BJ)": 3.2, "rev-vdW-DF2": 2.56, "RPBE": -0.16, "ωB97M-V": 3.61}, {"member": "3", "note": "[Zr with 3 C₂H₅] → [vacancy] + ZrF(C₂H₅)₃. With 3 C₂H₅, a form with a ligand on a neighbouring atom may lie lower.", "r²SCAN+rVV10": 2.91, "HSE06-D3(BJ)": 2.62, "rev-vdW-DF2": 1.99, "ωB97M-V": 3.0}, {"member": "4", "note": "[Zr with 4 C₂H₅] → [vacancy] + Zr(C₂H₅)₄. With 4 C₂H₅, a form with a ligand on a neighbouring atom may lie lower. With 4 C₂H₅, a ligand is mainly bonded to a neighbouring Zr atom. With 4 C₂H₅, the bonding C of one lies under the surface, and no way there was calculated. So that state's energy isn't that of binding on top.", "r²SCAN+rVV10": 2.49, "HSE06-D3(BJ)": 2.09, "rev-vdW-DF2": 1.55, "ωB97M-V": 2.5}]}, {"quantity": "the energy of the whole removal from this site, in eV", "methods_and_checks": ["A model of a step in thermal atomic layer etching. Materials and reagents are varied systematically, so this pair needn't be a known or workable etch. Each value is the energy of its equation's right side less the left, so a large positive one is a very unfavourable step. What isn't in square brackets is a gas. Each gas is the one written molecule, though some would condense or form dimers, as those of Al and Ga do strongly. Plane-wave PAW DFT, with no zero-point terms. Learned potentials proposed the structures, r²SCAN+rVV10 converged them, and any other method is a single point on those. RPBE has no dispersion term, so can put a state that dispersion binds, as it does a large adsorbed molecule, far too high. This sort missed our check against the temperatures at which chlorosilanes and TiCl₄ begin to etch fluoride powders, which tests only an order. Over 17 cases, the energy of an atom's whole removal from one flat face in r²SCAN+rVV10 put 28 of 38 like pairs (74%) in the measured order, where the mark was 75% and chance gives 50%. Those cases rest on seven slabs, and no other ligand or sort of surface was tested. With two or more ligands on the atom, one search alone can miss a far lower form. "], "members": [{"member": "1", "note": "[surface] + C₂H₆ → [vacancy] + ZrF₃(C₂H₅) + HF.", "r²SCAN+rVV10": 5.89, "HSE06-D3(BJ)": 5.42, "rev-vdW-DF2": 4.95, "RPBE": 3.07, "ωB97M-V": 5.9}, {"member": "2", "note": "[surface] + 2 C₂H₆ → [vacancy] + ZrF₂(C₂H₅)₂ + 2 HF.", "r²SCAN+rVV10": 8.42, "HSE06-D3(BJ)": 7.89, "rev-vdW-DF2": 7.46, "RPBE": 5.74, "ωB97M-V": 8.42}, {"member": "3", "note": "[surface] + 3 C₂H₆ → [vacancy] + ZrF(C₂H₅)₃ + 3 HF.", "r²SCAN+rVV10": 11.05, "HSE06-D3(BJ)": 10.38, "rev-vdW-DF2": 10.02, "RPBE": 8.33, "ωB97M-V": 11.01}, {"member": "4", "note": "[surface] + 4 C₂H₆ → [vacancy] + Zr(C₂H₅)₄ + 4 HF.", "r²SCAN+rVV10": 13.74, "HSE06-D3(BJ)": 12.94, "rev-vdW-DF2": 12.66, "RPBE": 11.0, "ωB97M-V": 13.68}], "agreement": {"margin": 0.03, "all methods but RPBE": {"on_each_member's_sign": {"agree": 4, "disagree": 0}, "on_each_pair's_order": {"agree": 6, "disagree": 0}}, "all methods": {"on_each_member's_sign": {"agree": 4, "disagree": 0}, "on_each_pair's_order": {"agree": 6, "disagree": 0}}, "HSE06-D3(BJ) against r²SCAN+rVV10": {"on_each_member's_sign": {"agree": 4, "disagree": 0}, "on_each_pair's_order": {"agree": 6, "disagree": 0}, "mean_difference": -0.618, "mean_absolute_difference_as_percent_of_the_mean_size": 6.3, "mean_absolute_difference_in_changes_between_members_as_percent_of_their_mean_size": 4.3}, "rev-vdW-DF2 against r²SCAN+rVV10": {"on_each_member's_sign": {"agree": 4, "disagree": 0}, "on_each_pair's_order": {"agree": 6, "disagree": 0}, "mean_difference": -1.0, "mean_absolute_difference_as_percent_of_the_mean_size": 10.3, "mean_absolute_difference_in_changes_between_members_as_percent_of_their_mean_size": 1.9}, "ωB97M-V against r²SCAN+rVV10": {"on_each_member's_sign": {"agree": 4, "disagree": 0}, "on_each_pair's_order": {"agree": 6, "disagree": 0}, "mean_difference": -0.0225, "mean_absolute_difference_as_percent_of_the_mean_size": 0.3, "mean_absolute_difference_in_changes_between_members_as_percent_of_their_mean_size": 1.0}, "RPBE against r²SCAN+rVV10": {"on_each_member's_sign": {"agree": 4, "disagree": 0}, "on_each_pair's_order": {"agree": 6, "disagree": 0}, "mean_difference": -2.74, "mean_absolute_difference_as_percent_of_the_mean_size": 28.0, "mean_absolute_difference_in_changes_between_members_as_percent_of_their_mean_size": 1.7}}}, {"quantity": "the energy of the whole removal from the bulk crystal, in eV", "methods_and_checks": ["A model of a step in thermal atomic layer etching. Materials and reagents are varied systematically, so this pair needn't be a known or workable etch. Each value is the energy of its equation's right side less the left, so a large positive one is a very unfavourable step. What isn't in square brackets is a gas. Each gas is the one written molecule, though some would condense or form dimers, as those of Al and Ga do strongly. Plane-wave PAW DFT, with no zero-point terms. Learned potentials proposed the structures, r²SCAN+rVV10 converged them, and any other method is a single point on those. RPBE has no dispersion term, so can put a state that dispersion binds, as it does a large adsorbed molecule, far too high. This sort missed our check against the temperatures at which chlorosilanes and TiCl₄ begin to etch fluoride powders, which tests only an order. Over 17 cases, the energy of an atom's whole removal from one flat face in r²SCAN+rVV10 put 28 of 38 like pairs (74%) in the measured order, where the mark was 75% and chance gives 50%. Those cases rest on seven slabs, and no other ligand or sort of surface was tested. With two or more ligands on the atom, one search alone can miss a far lower form. "], "members": [{"member": "1", "note": "[Zr's share of the crystal] + C₂H₆ → ZrF₃(C₂H₅) + HF.", "r²SCAN+rVV10": 5.03, "HSE06-D3(BJ)": 4.61, "rev-vdW-DF2": 4.27, "RPBE": 2.8, "ωB97M-V": 5.03}, {"member": "2", "note": "[Zr's share of the crystal] + 2 C₂H₆ → ZrF₂(C₂H₅)₂ + 2 HF.", "r²SCAN+rVV10": 7.56, "HSE06-D3(BJ)": 7.08, "rev-vdW-DF2": 6.79, "RPBE": 5.47, "ωB97M-V": 7.55}, {"member": "3", "note": "[Zr's share of the crystal] + 3 C₂H₆ → ZrF(C₂H₅)₃ + 3 HF.", "r²SCAN+rVV10": 10.19, "HSE06-D3(BJ)": 9.57, "rev-vdW-DF2": 9.35, "RPBE": 8.05, "ωB97M-V": 10.14}, {"member": "4", "note": "[Zr's share of the crystal] + 4 C₂H₆ → Zr(C₂H₅)₄ + 4 HF.", "r²SCAN+rVV10": 12.89, "HSE06-D3(BJ)": 12.13, "rev-vdW-DF2": 11.98, "RPBE": 10.73, "ωB97M-V": 12.81}], "agreement": {"margin": 0.03, "all methods but RPBE": {"on_each_member's_sign": {"agree": 4, "disagree": 0}, "on_each_pair's_order": {"agree": 6, "disagree": 0}}, "all methods": {"on_each_member's_sign": {"agree": 4, "disagree": 0}, "on_each_pair's_order": {"agree": 6, "disagree": 0}}, "HSE06-D3(BJ) against r²SCAN+rVV10": {"on_each_member's_sign": {"agree": 4, "disagree": 0}, "on_each_pair's_order": {"agree": 6, "disagree": 0}, "mean_difference": -0.57, "mean_absolute_difference_as_percent_of_the_mean_size": 6.4, "mean_absolute_difference_in_changes_between_members_as_percent_of_their_mean_size": 4.4}, "rev-vdW-DF2 against r²SCAN+rVV10": {"on_each_member's_sign": {"agree": 4, "disagree": 0}, "on_each_pair's_order": {"agree": 6, "disagree": 0}, "mean_difference": -0.82, "mean_absolute_difference_as_percent_of_the_mean_size": 9.2, "mean_absolute_difference_in_changes_between_members_as_percent_of_their_mean_size": 2.0}, "ωB97M-V against r²SCAN+rVV10": {"on_each_member's_sign": {"agree": 4, "disagree": 0}, "on_each_pair's_order": {"agree": 6, "disagree": 0}, "mean_difference": -0.035, "mean_absolute_difference_as_percent_of_the_mean_size": 0.4, "mean_absolute_difference_in_changes_between_members_as_percent_of_their_mean_size": 1.1}, "RPBE against r²SCAN+rVV10": {"on_each_member's_sign": {"agree": 4, "disagree": 0}, "on_each_pair's_order": {"agree": 6, "disagree": 0}, "mean_difference": -2.15, "mean_absolute_difference_as_percent_of_the_mean_size": 24.2, "mean_absolute_difference_in_changes_between_members_as_percent_of_their_mean_size": 1.7}}}, {"quantity": "the energy to take up the last ligand from another reagent, in eV", "methods_and_checks": ["A model of a step in thermal atomic layer etching. Materials and reagents are varied systematically, so this pair needn't be a known or workable etch. Each value is the energy of its equation's right side less the left, so a large positive one is a very unfavourable step. What isn't in square brackets is a gas. Each gas is the one written molecule, though some would condense or form dimers, as those of Al and Ga do strongly. Plane-wave PAW DFT, with no zero-point terms. Learned potentials proposed the structures, r²SCAN+rVV10 converged them, and any other method is a single point on those. RPBE has no dispersion term, so can put a state that dispersion binds, as it does a large adsorbed molecule, far too high. This sort missed our check against the temperatures at which chlorosilanes and TiCl₄ begin to etch fluoride powders, which tests only an order. Over 17 cases, the energy of an atom's whole removal from one flat face in r²SCAN+rVV10 put 28 of 38 like pairs (74%) in the measured order, where the mark was 75% and chance gives 50%. Those cases rest on seven slabs, and no other ligand or sort of surface was tested. With two or more ligands on the atom, one search alone can miss a far lower form. "], "members": [{"member": "1", "note": "[surface] + Zn(C₂H₅)₂ → [Zr with 1 C₂H₅] + ZnF(C₂H₅).", "r²SCAN+rVV10": 0.8, "HSE06-D3(BJ)": 0.79, "rev-vdW-DF2": 0.88, "RPBE": 1.29, "ωB97M-V": 0.83}, {"member": "2", "note": "[Zr with 1 C₂H₅] + Zn(C₂H₅)₂ → [Zr with 2 C₂H₅] + ZnF(C₂H₅). With 2 C₂H₅, a form with a ligand on a neighbouring atom may lie lower.", "r²SCAN+rVV10": 1.45, "HSE06-D3(BJ)": 1.46, "rev-vdW-DF2": 1.49, "RPBE": 2.05, "ωB97M-V": 1.45}, {"member": "3", "note": "[Zr with 2 C₂H₅] + Zn(C₂H₅)₂ → [Zr with 3 C₂H₅] + ZnF(C₂H₅). With 2 C₂H₅, a form with a ligand on a neighbouring atom may lie lower. With 3 C₂H₅, a form with a ligand on a neighbouring atom may lie lower.", "r²SCAN+rVV10": 1.93, "HSE06-D3(BJ)": 1.85, "rev-vdW-DF2": 1.86, "ωB97M-V": 1.94}, {"member": "4", "note": "[Zr with 3 C₂H₅] + Zn(C₂H₅)₂ → [Zr with 4 C₂H₅] + ZnF(C₂H₅). With 3 C₂H₅, a form with a ligand on a neighbouring atom may lie lower. With 4 C₂H₅, a form with a ligand on a neighbouring atom may lie lower. With 4 C₂H₅, a ligand is mainly bonded to a neighbouring Zr atom. With 4 C₂H₅, the bonding C of one lies under the surface, and no way there was calculated. So that state's energy isn't that of binding on top.", "r²SCAN+rVV10": 1.8, "HSE06-D3(BJ)": 1.88, "rev-vdW-DF2": 1.81, "RPBE": 2.57, "ωB97M-V": 1.91}]}, {"quantity": "the energy of the whole removal from this site by that reagent, in eV", "methods_and_checks": ["A model of a step in thermal atomic layer etching. Materials and reagents are varied systematically, so this pair needn't be a known or workable etch. Each value is the energy of its equation's right side less the left, so a large positive one is a very unfavourable step. What isn't in square brackets is a gas. Each gas is the one written molecule, though some would condense or form dimers, as those of Al and Ga do strongly. Plane-wave PAW DFT, with no zero-point terms. Learned potentials proposed the structures, r²SCAN+rVV10 converged them, and any other method is a single point on those. RPBE has no dispersion term, so can put a state that dispersion binds, as it does a large adsorbed molecule, far too high. This sort missed our check against the temperatures at which chlorosilanes and TiCl₄ begin to etch fluoride powders, which tests only an order. Over 17 cases, the energy of an atom's whole removal from one flat face in r²SCAN+rVV10 put 28 of 38 like pairs (74%) in the measured order, where the mark was 75% and chance gives 50%. Those cases rest on seven slabs, and no other ligand or sort of surface was tested. With two or more ligands on the atom, one search alone can miss a far lower form. "], "members": [{"member": "1", "note": "[surface] + Zn(C₂H₅)₂ → [vacancy] + ZrF₃(C₂H₅) + ZnF(C₂H₅).", "r²SCAN+rVV10": 4.57, "HSE06-D3(BJ)": 4.21, "rev-vdW-DF2": 3.68, "RPBE": 1.79, "ωB97M-V": 4.64}, {"member": "2", "note": "[surface] + 2 Zn(C₂H₅)₂ → [vacancy] + ZrF₂(C₂H₅)₂ + 2 ZnF(C₂H₅).", "r²SCAN+rVV10": 5.78, "HSE06-D3(BJ)": 5.45, "rev-vdW-DF2": 4.93, "RPBE": 3.18, "ωB97M-V": 5.89}, {"member": "3", "note": "[surface] + 3 Zn(C₂H₅)₂ → [vacancy] + ZrF(C₂H₅)₃ + 3 ZnF(C₂H₅).", "r²SCAN+rVV10": 7.09, "HSE06-D3(BJ)": 6.73, "rev-vdW-DF2": 6.22, "RPBE": 4.48, "ωB97M-V": 7.22}, {"member": "4", "note": "[surface] + 4 Zn(C₂H₅)₂ → [vacancy] + Zr(C₂H₅)₄ + 4 ZnF(C₂H₅).", "r²SCAN+rVV10": 8.47, "HSE06-D3(BJ)": 8.07, "rev-vdW-DF2": 7.59, "RPBE": 5.87, "ωB97M-V": 8.63}], "agreement": {"margin": 0.03, "all methods but RPBE": {"on_each_member's_sign": {"agree": 4, "disagree": 0}, "on_each_pair's_order": {"agree": 6, "disagree": 0}}, "all methods": {"on_each_member's_sign": {"agree": 4, "disagree": 0}, "on_each_pair's_order": {"agree": 6, "disagree": 0}}, "HSE06-D3(BJ) against r²SCAN+rVV10": {"on_each_member's_sign": {"agree": 4, "disagree": 0}, "on_each_pair's_order": {"agree": 6, "disagree": 0}, "mean_difference": -0.363, "mean_absolute_difference_as_percent_of_the_mean_size": 5.6, "mean_absolute_difference_in_changes_between_members_as_percent_of_their_mean_size": 1.6}, "rev-vdW-DF2 against r²SCAN+rVV10": {"on_each_member's_sign": {"agree": 4, "disagree": 0}, "on_each_pair's_order": {"agree": 6, "disagree": 0}, "mean_difference": -0.873, "mean_absolute_difference_as_percent_of_the_mean_size": 13.5, "mean_absolute_difference_in_changes_between_members_as_percent_of_their_mean_size": 1.0}, "ωB97M-V against r²SCAN+rVV10": {"on_each_member's_sign": {"agree": 4, "disagree": 0}, "on_each_pair's_order": {"agree": 6, "disagree": 0}, "mean_difference": 0.117, "mean_absolute_difference_as_percent_of_the_mean_size": 1.8, "mean_absolute_difference_in_changes_between_members_as_percent_of_their_mean_size": 2.2}, "RPBE against r²SCAN+rVV10": {"on_each_member's_sign": {"agree": 4, "disagree": 0}, "on_each_pair's_order": {"agree": 6, "disagree": 0}, "mean_difference": -2.65, "mean_absolute_difference_as_percent_of_the_mean_size": 40.9, "mean_absolute_difference_in_changes_between_members_as_percent_of_their_mean_size": 4.2}}}]}